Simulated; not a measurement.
{"formula": "TlAg2AsSe4", "space_group": "I222", "property": "optical response and colour of a metal", "method": {"name": "r²SCAN+rVV10", "program": "dft", "known_error": "In our tests on 21 metals, its reflectance near 633 nm missed the measured one by 4 percentage points in the median, but by 19 to 28 in copper, TiN and AuAl₂, and in an earlier test by 38 in VN."}, "notes": ["The spectrum is that of independent particles, without local fields or spin–orbit coupling. The free electrons' damping isn't calculated, but taken as 0.1 eV. The transitions between bands are smeared by 0.1 eV, and their lifetimes, which would smooth peaks and dips, are left out.", "A reflectance is a flat surface's at normal incidence, and the colour is that of its mirror reflection in daylight. They and ε are means over polarisations. The film is free-standing and has that mean ε, and the sunlight is AM1.5G. The sphere is far smaller than the wavelength, and a value for a range is a mean over photon energy.", "r²SCAN+rVV10 puts the filled d bands of Ag too high, so any transitions from them begin too low, in a true metal by some tenths of an eV.", "The remaining notes are on the crystal's structure and ground state.", "r²SCAN+rVV10 puts Cu's and Ag's filled d levels too high, so such a compound's gap is typically 0.6 to 1.1 eV too narrow, and can close."], "caution": "Some of these results are doubtful; see the notes after them.", "values": {"unscreened_plasma_energy_of_free_electrons_eV": null, "polarisation_of_plasmon_and_onset": "none, as they are those of the mean ε", "lowest_plasmon_eV": null, "interband_onset_eV": 1.05, "reflectance_percent": {"450 nm": 34, "550 nm": 33, "633 nm": 32, "650 nm": 31}, "permittivity_at_633_nm": {"ε1": 11, "ε2": 4.7}, "interband_ε2": {"0.5 eV": 0.11, "0.75 eV": 0.24, "1 eV": 0.78, "1.25 eV": 1.6, "1.5 eV": 2.7, "2 eV": 4.8, "3 eV": 7.4, "5 eV": 11}, "colour_CIELAB": {"L*": 64, "a*": 0, "b*": -1, "C*": 1}, "sunlight_absorbed_by_an_opaque_piece_percent": 68, "daylight_through_a_10_nm_film_percent": 49, "width_of_hyperbolic_range_eV": 0.0, "absorption_of_a_small_sphere_in_water_um2_per_um3": {"400 to 700 nm": 7.1, "700 to 1350 nm": 1.4}, "mean_interband_ε2_from_800_to_2500_nm": 1.1}, "structure": {"cell": {"a": 7.057, "b": 7.158, "c": 8.173}, "sites": [["Tl", "2a", 0, 0, 0], ["Ag", "4j", 0, 0.5, 0.1878], ["As", "2c", 0, 0, 0.5], ["Se", "8k", 0.1938, 0.1967, 0.3438]], "relaxed_in": "r²SCAN+rVV10", "starting_structure": "a calculated one from the Alexandria database"}, "ground_state": {"method": "r²SCAN+rVV10", "program": "dft", "energy_above_hull_meV_per_atom": 23, "magnetic_order": "none"}, "notes_on_the_results": {"notes": ["In this method it is a semimetal, whose few free carriers depend on how the Fermi level is smeared. Their plasma energy comes out about 0.2 eV, which is too rough to count as a value, and the plasmon gets none either.", "Up to 8 eV, the mean ε₂ of the transitions between bands has local peaks of 11 at 4.2 eV and 11 at 4.9 eV. It first reaches 1 at 1.05 eV.", "At 633 nm, depending on the polarisation, it reflects 33% along a, 32% along b and 30% along c, a contrast of 4 points by the unrounded values.", "The absorption of a small sphere of it in water has no strong, clear peak between 0.5 and 5 eV, but rises to 41 μm² per μm³ by 5 eV. The sphere's plasmon needs ε₁ near −3.5 and a small ε₂.", "From 4.98 eV to 6.64 eV, ε₁ is negative for one polarisation and positive for another, and that is the widest of several such stretches. But to count as hyperbolic it has to be larger in size than ε₂ in both, and no such range is 0.05 eV wide. Within that stretch it comes nearest at 5.16 eV, where ε is −1.8 + 9.3i along a, 0.40 + 8.6i along b and 1.9 + 9.8i along c."]}, "run_times": {"this_property": ["r²SCAN+rVV10 single point with independent-particle optics (8 atoms, 288 k-points, 144-point k-mesh for the optics, 123 bands, k·p interpolation between the k-points): 1.7 min on 4 vCPUs (Intel Xeon)."]}}